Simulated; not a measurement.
{"property": "hyperfine couplings of a paramagnetic defect, as ESR and ENDOR would see them", "host": "rutile GeO₂", "formula": "GeO2", "defect": "N on a site of O next to an interstitial H", "symbol": "N_O–H_i", "charge": 1, "spin_S": "1/2", "method": "Every coupling is calculated by DFT, and not measured, in the plane-wave PAW program VASP 6.6.1 (a patched build), with the tensors as in Szász, Hornos, Marsman and Gali (Phys. Rev. B 88, 075202). Each is under its method's name: the screened hybrid HSE06; DD-PBE0, an unscreened hybrid with a share of 1/ε∞ = 0.249 of exact exchange (with ε∞ from r²SCAN in our DFT code); the meta-GGA r²SCAN; or the GGA PBEsol. With less exact exchange a trapped carrier tends to spread further. The cell has 144 sites, on r²SCAN's lattice from our DFT code, with the Γ point alone, a cutoff of 400 eV and the PAW files Ge_d_GW, H, N and O. The starting structure and the spin came from an earlier search over sites, shapes and spins, in r²SCAN and HSE06 in our DFT code. HSE06 relaxed it at that spin, aiming at forces under 0.05 eV/Å. Each method was then made self-consistent at that one structure and spin, from HSE06's orbitals. The contact term includes VASP's perturbative term for the core's polarisation at N and O, which VASP finds with a GGA's potential in every method. It leaves out the frozen core's polarisation at Ge. The calculation is scalar-relativistic, with no spin–orbit coupling, and so has no g shift and no orbital term. It has no vibrations either. Nuclear spins, moments and abundances are from EasySpin's table, after Stone (IAEA INDC(NDS)-0658 and 0650).", "lab_check": "For nuclei other than transition-metal guests' own, the method passed its check against 73 measured couplings of 45 centres: HSE06's median error in a coupling's size was 7%, with 65 within 30%. DD-PBE0's was 7%, r²SCAN's 10% and PBEsol's 19%. HSE06's median error in 16 measured quadrupole couplings' sizes was 8%, and 58 of 71 centres had the point group of their source's model. Signs weren't checked, and many of the measured values were read from abstracts or from others' tables. Another 8 measured centres have no finished calculation.", "known_error": "In tests in HSE06 on a few centres, the largest coupling of the atom with the most spin changed by up to 7% in a cell twice as large (5 centres, in SiC, AlN, Si₃N₄ and HfO₂), by up to 3% with a higher cutoff and finer grids (9 centres), and by under 1% when relaxed further (10). In the first two of those tests, weaker couplings changed by up to 11% and 6%. All of those were at the Γ point. For five more centres in smaller cells of InGaZnO₄, In₂O₃ and ZnO, three of them at a mean-value point, the higher cutoff and finer grids changed none by over 4%. In narrower gaps the spin reaches further, and the errors are larger: for Se⁺ in Si, in PBEsol, 512 sites on a mesh changed the nearest Si's coupling by about 20%, and a weaker one by over a factor of two. Each PAW file was tested on a few small radicals or free ions, against all-electron X2C in PySCF in the same functional, with the coupling's operator by our own code. Each isotope below has VASP's error in a for the worst test with s-like spin, and for the worst with pure p or d spin, whose a comes from polarisation alone, where there was such a test. Those errors are percentages of the all-electron HSE06 value, and a positive one lies on the side away from zero. With p or d spin, much of r²SCAN's and PBEsol's difference from HSE06 in a is this error in the core's treatment, so b and the atoms' spins compare the functionals more fairly. The field gradients weren't tested in that way. Quadrupole couplings of B, Zn, Ga, Ge and In may be somewhat off. Searching 61 defects again, with three times the random moves, found a lower state at 7 of their 183 stable charges (4%).", "definitions": "Couplings are for H = S·A·I, with the state's whole spin S, and include the sign of the isotope's magnetic moment. The isotropic part a is the contact term. The axial part b is half of the dipolar principal value of largest size, so an axial tensor has a + 2b along its axis and a − b across it. At g = 2, 28.0 MHz splits a line by 1 mT. Vzz is the electric field gradient's principal value of largest size, and η is |Vxx − Vyy|/|Vzz|. In the methods other than HSE06, b and Vzz are from the principal values whose axes lie nearest to HSE06's. An atom's spin is the net spin, in electrons, of all the space that is nearer to it than to any other atom, so a vacancy's is shared among its neighbours. The parts by angular momentum are those within its PAW sphere, which misses much of a diffuse orbital and can take in some of a neighbour's. Places are in Å from the defect's middle. They and the axes are in the Cartesian frame of the primitive cell below. A small v is a vacancy.", "structure_in_HSE06": {"in_words": "One N lies on a 3-fold site of O, with 3 Ge at 1.90 to 1.95 Å. One H lies between the sites, with 1 O at 0.99 Å. Those two atoms are 2.85 Å apart.", "atoms_as_element_x_y_z_spin": ["N 0.51 -1.33 0.00 0.90", "H -0.51 1.33 0.00 0.00", "O -1.13 0.57 0.00 0.00", "Ge -0.30 -0.52 -1.52 -0.01", "Ge -0.30 -0.52 1.52 -0.01", "O 0.46 3.01 0.00 0.00", "Ge 1.89 -2.70 0.00 -0.01", "O 1.02 0.86 -1.43 0.02", "O 1.02 0.86 1.43 0.02", "Ge -2.70 1.82 0.00 0.00", "O -1.74 2.61 -1.43 0.00", "O -1.74 2.61 1.43 0.00", "Ge 1.93 1.73 0.00 0.00"]}, "spin_on_all_atoms_by_element": {"HSE06": {"Ge": -0.02, "H": 0.0, "N": 0.9, "O": 0.13}, "DD-PBE0": {"Ge": -0.02, "H": 0.0, "N": 0.9, "O": 0.13}, "r²SCAN": {"Ge": -0.03, "H": 0.0, "N": 0.87, "O": 0.15}, "PBEsol": {"Ge": -0.02, "H": 0.0, "N": 0.77, "O": 0.24}}, "isotopes": {"¹⁴N": {"I": "1", "γ/2π_MHz/T": 3.078, "Q_barn": 0.02044, "natural_abundance_percent": 99.632, "tests_on_radicals": {"with s-like spin": {"all_electron_a_in_HSE06_MHz": 127, "VASP's_error_percent": {"HSE06": 2, "r²SCAN": 13, "PBEsol": 5}}, "with pure p spin": {"all_electron_a_in_HSE06_MHz": 26.2, "VASP's_error_percent": {"HSE06": 6, "r²SCAN": 67, "PBEsol": 22}}, "VASP's_error_in_b_in_HSE06_percent": 3}}, "¹H": {"I": "1/2", "γ/2π_MHz/T": 42.577, "natural_abundance_percent": 99.9885, "tests_on_radicals": {"with s-like spin": {"all_electron_a_in_HSE06_MHz": 1440, "VASP's_error_percent": {"HSE06": 0, "r²SCAN": 1, "PBEsol": 0}}}}, "⁷³Ge": {"I": "9/2", "γ/2π_MHz/T": -1.49, "Q_barn": -0.19, "natural_abundance_percent": 7.73, "tests_on_radicals": {"with s-like spin": {"all_electron_a_in_HSE06_MHz": -209, "VASP's_error_percent": {"HSE06": -3, "r²SCAN": -4, "PBEsol": 0}}, "with pure p spin": {"all_electron_a_in_HSE06_MHz": -60.2, "VASP's_error_percent": {"HSE06": -12, "r²SCAN": -18, "PBEsol": 1}}, "VASP's_error_in_b_in_HSE06_percent": -1}}, "¹⁷O": {"I": "5/2", "γ/2π_MHz/T": -5.774, "Q_barn": -0.0256, "natural_abundance_percent": 0.038, "tests_on_radicals": {"with s-like spin": {"all_electron_a_in_HSE06_MHz": -275, "VASP's_error_percent": {"HSE06": 3, "r²SCAN": 15, "PBEsol": 6}}, "with pure p spin": {"all_electron_a_in_HSE06_MHz": -58.8, "VASP's_error_percent": {"HSE06": 5, "r²SCAN": 69, "PBEsol": 19}}, "VASP's_error_in_b_in_HSE06_percent": 2}}}, "about_the_shells": "No symmetry was imposed on the runs. The approximate point group has those of the crystal's operations that keep the nearby atoms within 0.07 Å (0.2 Å in a flexible network, if its bonds match), and the main spins and their couplings within 15%, in HSE06 or on a mesh if one was run. Spins and tensors are averaged over it, since the supercell and its k-point often have less symmetry than the defect. Where they split like nuclei by more than that, the group found is too low. A shell is the nuclei of one element that lie about as far from the defect's middle and whose principal values match within about 5% of the largest, by symmetry or by chance. Its values are their mean, and its place, neighbours and axis are those of one of them. Only the defect's own atoms, those with the most spin and the most strongly coupled are given, and none that lies nearly as close to the defect's image in the next cell. The values are for one frozen structure, whose spin can be gathered on fewer atoms than ESR finds. A real centre that hops or tunnels between like distortions shows their average, and one on another of the host's sites may differ.", "approximate_point_group": "Cs", "shells": [{"nucleus": "¹⁴N", "count": 1, "role": "the defect's own and the one with the most spin in HSE06", "place_Å": "0.51 -1.33 0.00", "neighbours": "3 Ge at 1.90 to 1.95 Å", "spin_on_each_atom": {"HSE06": 0.895, "DD-PBE0": 0.895, "r²SCAN": 0.871, "PBEsol": 0.774}, "spin_in_its_sphere_in_HSE06": {"s": 0.024, "p": 0.589}, "isotropic_a_MHz": {"HSE06": 35.0, "DD-PBE0": 34.7, "r²SCAN": 61.5, "PBEsol": 24.0}, "core's_part_of_a_in_HSE06_MHz": -43.4, "axial_b_MHz": {"HSE06": 42.5, "DD-PBE0": 42.5, "r²SCAN": 42.0, "PBEsol": 36.7}, "principal_values_in_HSE06_MHz": [120, -7.67, -7.28], "axis_of_b_in_HSE06": "0.70 0.71 0.00", "quadrupole_coupling_eQVzz/h_MHz": {"HSE06": 3.66, "DD-PBE0": 3.67, "r²SCAN": 3.44, "PBEsol": 2.59}, "η_in_HSE06": 0.1}, {"nucleus": "¹H", "count": 1, "role": "the defect's own", "place_Å": "-0.51 1.33 0.00", "from_the_nearest_atom_with_the_most_spin_Å": 2.85, "neighbours": "1 O at 0.99 Å", "spin_on_each_atom": {"HSE06": 0.0, "DD-PBE0": 0.0, "r²SCAN": 0.0, "PBEsol": 0.0}, "isotropic_a_MHz": {"HSE06": 0.93, "DD-PBE0": 0.93, "r²SCAN": 1.04, "PBEsol": 1.02}, "axial_b_MHz": {"HSE06": 2.96, "DD-PBE0": 2.96, "r²SCAN": 2.86, "PBEsol": 2.59}, "principal_values_in_HSE06_MHz": [6.85, -2.2, -1.86], "axis_of_b_in_HSE06": "-0.44 0.90 0.00"}, {"nucleus": "⁷³Ge", "count": 2, "place_Å": "-0.30 -0.52 -1.52", "from_the_nearest_atom_with_the_most_spin_Å": 1.9, "neighbours": "5 O at 1.82 to 2.05 Å and 1 N at 1.90 Å", "spin_on_each_atom": {"HSE06": -0.007, "DD-PBE0": -0.007, "r²SCAN": -0.009, "PBEsol": -0.005}, "spin_in_its_sphere_in_HSE06": {"s": -0.007, "p": -0.01, "d": 0.002}, "isotropic_a_MHz": {"HSE06": 21.5, "DD-PBE0": 21.4, "r²SCAN": 20.6, "PBEsol": 19.4}, "axial_b_MHz": {"HSE06": 0.48, "DD-PBE0": 0.48, "r²SCAN": 0.54, "PBEsol": 0.35}, "principal_values_in_HSE06_MHz": [22.5, 21.1, 20.9], "axis_of_b_in_HSE06": "0.42 -0.42 0.81", "quadrupole_coupling_eQVzz/h_MHz": {"HSE06": 40.5, "DD-PBE0": 40.6, "r²SCAN": 39.3, "PBEsol": 39.1}, "η_in_HSE06": 0.22}, {"nucleus": "¹⁷O", "count": 2, "place_Å": "1.02 0.86 -1.43", "from_the_nearest_atom_with_the_most_spin_Å": 2.67, "neighbours": "3 Ge at 1.89 to 1.92 Å and 1 H at 2.14 Å", "spin_on_each_atom": {"HSE06": 0.02, "DD-PBE0": 0.02, "r²SCAN": 0.022, "PBEsol": 0.029}, "spin_in_its_sphere_in_HSE06": {"s": 0.001, "p": 0.016}, "isotropic_a_MHz": {"HSE06": -7.56, "DD-PBE0": -7.56, "r²SCAN": -8.33, "PBEsol": -6.22}, "core's_part_of_a_in_HSE06_MHz": 2.63, "axial_b_MHz": {"HSE06": -3.77, "DD-PBE0": -3.77, "r²SCAN": -4.31, "PBEsol": -5.04}, "principal_values_in_HSE06_MHz": [-15.1, -3.95, -3.64], "axis_of_b_in_HSE06": "-0.01 0.90 -0.45", "quadrupole_coupling_eQVzz/h_MHz": {"HSE06": 7.75, "DD-PBE0": 7.74, "r²SCAN": 7.55, "PBEsol": 7.38}, "η_in_HSE06": 0.12}, {"nucleus": "⁷³Ge", "count": 1, "place_Å": "1.89 -2.70 0.00", "from_the_nearest_atom_with_the_most_spin_Å": 1.95, "neighbours": "5 O at 1.87 to 1.89 Å and 1 N at 1.95 Å", "spin_on_each_atom": {"HSE06": -0.007, "DD-PBE0": -0.007, "r²SCAN": -0.009, "PBEsol": -0.006}, "spin_in_its_sphere_in_HSE06": {"s": -0.005, "p": -0.009}, "isotropic_a_MHz": {"HSE06": 13.7, "DD-PBE0": 13.6, "r²SCAN": 13.2, "PBEsol": 12.8}, "axial_b_MHz": {"HSE06": 0.42, "DD-PBE0": 0.42, "r²SCAN": 0.48, "PBEsol": 0.31}, "principal_values_in_HSE06_MHz": [14.5, 13.3, 13.3], "axis_of_b_in_HSE06": "-0.71 0.71 0.00", "quadrupole_coupling_eQVzz/h_MHz": {"HSE06": -14.5, "DD-PBE0": -14.5, "r²SCAN": -14.2, "PBEsol": -14.7}, "η_in_HSE06": 0.14}, {"nucleus": "¹⁷O", "count": 2, "place_Å": "-1.70 -1.79 -1.42", "from_the_nearest_atom_with_the_most_spin_Å": 2.66, "neighbours": "3 Ge at 1.89 to 1.91 Å", "spin_on_each_atom": {"HSE06": 0.019, "DD-PBE0": 0.019, "r²SCAN": 0.022, "PBEsol": 0.028}, "spin_in_its_sphere_in_HSE06": {"s": 0.001, "p": 0.016}, "isotropic_a_MHz": {"HSE06": -6.66, "DD-PBE0": -6.65, "r²SCAN": -7.25, "PBEsol": -4.98}, "core's_part_of_a_in_HSE06_MHz": 2.63, "axial_b_MHz": {"HSE06": -3.79, "DD-PBE0": -3.78, "r²SCAN": -4.33, "PBEsol": -5.06}, "principal_values_in_HSE06_MHz": [-14.2, -3.03, -2.71], "axis_of_b_in_HSE06": "0.89 -0.01 0.46", "quadrupole_coupling_eQVzz/h_MHz": {"HSE06": 7.88, "DD-PBE0": 7.86, "r²SCAN": 7.66, "PBEsol": 7.52}, "η_in_HSE06": 0.19}, {"nucleus": "¹⁷O", "count": 2, "place_Å": "1.01 -3.53 -1.45", "from_the_nearest_atom_with_the_most_spin_Å": 2.68, "neighbours": "3 Ge at 1.88 to 1.91 Å", "spin_on_each_atom": {"HSE06": 0.011, "DD-PBE0": 0.011, "r²SCAN": 0.013, "PBEsol": 0.022}, "spin_in_its_sphere_in_HSE06": {"p": 0.009}, "isotropic_a_MHz": {"HSE06": -1.65, "DD-PBE0": -1.64, "r²SCAN": -1.95, "PBEsol": -1.07}, "core's_part_of_a_in_HSE06_MHz": 1.62, "axial_b_MHz": {"HSE06": -2.49, "DD-PBE0": -2.48, "r²SCAN": -3.02, "PBEsol": -4.16}, "principal_values_in_HSE06_MHz": [-6.64, 1.01, 0.67], "axis_of_b_in_HSE06": "-0.42 0.76 0.49", "quadrupole_coupling_eQVzz/h_MHz": {"HSE06": 7.73, "DD-PBE0": 7.71, "r²SCAN": 7.5, "PBEsol": 7.3}, "η_in_HSE06": 0.09}, {"nucleus": "¹⁷O", "count": 2, "place_Å": "2.72 -1.82 -1.45", "from_the_nearest_atom_with_the_most_spin_Å": 2.69, "neighbours": "3 Ge at 1.88 to 1.91 Å", "spin_on_each_atom": {"HSE06": 0.01, "DD-PBE0": 0.01, "r²SCAN": 0.013, "PBEsol": 0.021}, "spin_in_its_sphere_in_HSE06": {"p": 0.009}, "isotropic_a_MHz": {"HSE06": -1.65, "DD-PBE0": -1.63, "r²SCAN": -1.94, "PBEsol": -1.17}, "core's_part_of_a_in_HSE06_MHz": 1.54, "axial_b_MHz": {"HSE06": -2.39, "DD-PBE0": -2.39, "r²SCAN": -2.89, "PBEsol": -3.97}, "principal_values_in_HSE06_MHz": [-6.43, 0.92, 0.58], "axis_of_b_in_HSE06": "0.76 -0.42 -0.49", "quadrupole_coupling_eQVzz/h_MHz": {"HSE06": 7.73, "DD-PBE0": 7.72, "r²SCAN": 7.51, "PBEsol": 7.32}, "η_in_HSE06": 0.09}], "agreement_between_methods": {"about": "Each is against HSE06. The overlap is 1 − Σ|s − s′|/Σ(|s| + |s′|) over all atoms, and is 1 where their spins are the same. The counts and the mean are over the shells above that have a principal value of 5 MHz or more in HSE06, and the mean is of the changes' sizes, in the principal value whose axis lies nearest to that of HSE06's largest. DD-PBE0 has nearly HSE06's share of exact exchange in this host, so their agreement is little test.", "DD-PBE0": {"overlap_of_the_atoms'_spins": 1.0, "shells_with_the_same_sign_of_a": "8 of 8", "same_strongest_shell": true, "mean_change_in_the_largest_principal_value_percent": 0}, "r²SCAN": {"overlap_of_the_atoms'_spins": 0.97, "shells_with_the_same_sign_of_a": "8 of 8", "same_strongest_shell": true, "mean_change_in_the_largest_principal_value_percent": 12}, "PBEsol": {"overlap_of_the_atoms'_spins": 0.88, "shells_with_the_same_sign_of_a": "8 of 8", "same_strongest_shell": true, "mean_change_in_the_largest_principal_value_percent": 18}}, "host_crystal": {"space_group": "P4_2/mnm", "primitive_cell_Å": ["0.0000 0.0000 2.8701", "4.4116 0.0000 0.0000", "0.0000 4.4116 0.0000"], "supercell_matrix": [[3, 0, 2], [-3, 2, 0], [-3, 0, 2]], "nearest_image_Å": 12.3}, "run_times": ["a rough start in PBEsol or PBEsol+U, an HSE06 relaxation, and the couplings in HSE06 and then in the three other methods, in VASP (145 atoms): 7,079 s on 16 vCPUs (AMD EPYC)."]}